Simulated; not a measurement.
{"formula": "Cs3AuS2", "space_group": "R-3c", "property": "effective masses", "method": {"name": "r²SCAN+rVV10 without spin–orbit coupling or phonons, as the bare bands' conductivity masses, averaged over each edge's carriers at 300 K", "program": "The DFT code and BoltzTraP2 26.3.1", "known_error": "In our tests against HSE06 with spin–orbit coupling, r²SCAN's mean masses were 8% off for the electrons of 12 semiconductors and 13% off for the holes of nine, which were mostly too light."}, "notes": ["A carrier's mass is the harmonic mean over directions.", "The distance to the next band is the least at one k-point, among the states within 0.1 eV of the edge.", "Spin–orbit coupling on its heavy atoms can change the masses markedly.", "Spin–orbit coupling splits a degenerate valence top, and can make the holes' density-of-states mass lighter.", "The remaining notes are on the crystal's structure and ground state.", "The gap in r²SCAN+rVV10 is typically 20 to 30% too narrow, by our tests."], "structure": {"cell": {"a": 9.405, "c": 18.465}, "sites": [["Cs", "18e", 0.2822, 0, 0.25], ["Au", "6b", 0, 0, 0], ["S", "12c", 0, 0, 0.1254]], "relaxed_in": "r²SCAN+rVV10", "starting_structure": "a calculated one, made by putting other elements into a structure from the Materials Project or the Crystallography Open Database and relaxing it with the learned potential PET-OMat"}, "values": {"electron_mass_mₑ": 0.57, "electron_masses_by_direction_mₑ": {"in the ab plane": 0.89, "along c": 0.33}, "electron_density_of_states_mass_mₑ": 0.61, "effective_density_of_conduction_states_at_300_K_per_cm3": 1.2e+19, "conduction_bottom_at": "Γ", "distance_to_the_next_conduction_band_eV": 0.63, "hole_mass_mₑ": 2.6, "hole_masses_by_direction_mₑ": {"in the ab plane": 2.6, "along c": 2.6}, "hole_density_of_states_mass_mₑ": 3.7, "effective_density_of_valence_states_at_300_K_per_cm3": 1.8e+20, "valence_top_at": "Γ", "distance_to_the_next_valence_band_eV": 0.0}, "ground_state": {"method": "r²SCAN+rVV10", "program": "dft", "energy_above_hull_meV_per_atom": 0, "magnetic_order": "none"}, "notes_on_the_results": {"notes": ["Two bands meet at the valence top, to within 5 meV."]}, "run_times": {"this_property": ["r²SCAN+rVV10 single point with band energies (12 atoms, 3×3×3 k-mesh, bands at 19 k-points): 6 s on 4 vCPUs (AMD EPYC).", "r²SCAN+rVV10 single point with band energies, 5 runs (12 atoms, 3×3×3 k-mesh): from 10 s (bands at 41 k-points) to 24 s (bands at 320 k-points) on 16 vCPUs (Intel Xeon), summing to 85 s.", "BoltzTraP2, band interpolation and Boltzmann transport (12 atoms, 5 bands, 261 irreducible k-points): 5 s on 4 vCPUs (AMD EPYC).", "Together these used 23 vCPU-minutes."]}}